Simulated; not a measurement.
{"formula": "MgCoIn4", "space_group": "Pmma", "property": "orbital make-up of the electronic states", "method": {"name": "r²SCAN, with Löwdin's projections of the states", "program": "our DFT code", "known_error": "In our tests on 61 crystals, our DFT code and VASP agreed within 0.05 eV on a centre and 1 point on a share nine times in ten, but another choice of orbitals often changes a share by 10 to 60% of itself, and typically moves a centre by 0.1 eV, or by 0.3 for an early metal's d and 0.7 for a metal's p."}, "notes": ["Our DFT code projects the states on free atoms' orbitals, made orthogonal by Löwdin's method, and our own script averages over energy, so counts and shares are approximate.", "A shell's centre is the mean energy of the middle 80% of its filled states, over all its element's atoms, and its marks are the means around their 10% and 90% points. Its count includes its share of the bonds, so a formally empty shell has one too.", "Energies are from the Fermi level, and states are counted down to −12 eV, or −17 for In 5s and In 5p. A shell may have gaps between its marks, so its centre is a mean and needn't be a level. Weight in a distant band can pull a mark far out, and the centre too.", "Densities of states are of both spins, and are converged to about 5%, except beside narrow peaks and in dips. Those at the Fermi level are averaged over about 0.1 eV, so beside a steep edge they take in its tail.", "The rest of the states lies in shells that aren't named, such as most elements' outer s, or in no orbital, as between the atoms. Most metals' empty p shells aren't projected on, so their neighbours' counts and shares take in part of that weight.", "These states are calculated without spin–orbit coupling, which would split In 5p.", "The remaining notes are on the crystal's structure and ground state.", "r²SCAN puts the magnetic metals Cr, Fe and Co too low in energy beside many of their compounds, so one that has been made can seem unstable, most of all where that element is among its competing phases."], "caution": "The crystal's structure or ground state is in some doubt; see the notes after the results.", "values": {"filled_shells": {"Co 3d": {"electrons_per_atom": 8.1, "centre_eV": -1.38, "lower_mark_eV": -2.6, "upper_mark_eV": -0.6}, "In 5s": {"electrons_per_atom": 1.2, "centre_eV": -5.59, "lower_mark_eV": -9.1, "upper_mark_eV": -2.0}, "In 5p": {"electrons_per_atom": 2.2, "centre_eV": -3.44, "lower_mark_eV": -7.8, "upper_mark_eV": -0.7}}, "states_at_the_fermi_level_per_eV_per_atom": 0.34, "mean_states_per_eV_per_atom_in_ranges_from_the_fermi_level": {"−1.5 to 0 eV": 0.81, "−0.3 to 0 eV": 0.37, "0 to 0.3 eV": 0.31, "0 to 1.5 eV": 0.4}, "shares_at_the_fermi_level_percent": {"In 5p": 40, "Co 3d": 36, "In 5s": 9, "the rest": 14}, "states_at_the_fermi_level_per_eV_per_atom_of_its_element": {"Co 3d": 0.75, "In 5s": 0.046, "In 5p": 0.21}}, "structure": {"cell": {"a": 8.75, "b": 4.102, "c": 7.085}, "sites": [["Mg", "2e", 0.25, 0, 0.4334], ["Co", "2e", 0.25, 0, 0.8092], ["In", "2a", 0, 0, 0], ["In", "2f", 0.25, 0.5, 0.0877], ["In", "4j", 0.0726, 0.5, 0.6845]], "relaxed_in": "r²SCAN", "starting_structure": "a guess, made by putting other elements into a known structure and scaling its cell"}, "ground_state": {"method": "r²SCAN", "program": "our DFT code", "energy_above_hull_meV_per_atom": 61, "magnetic_order": "antiferromagnetic", "kind_of_order_is_decided_in_this_method": false}, "notes_on_the_results": {"notes": ["Within 1.5 eV of the Fermi level the density of states, per eV and atom and averaged over about 0.1 eV, is highest (1.35) at −1.30 eV. It stays above half of that from −2.03 to −0.53 eV. Within 1.5 eV of the Fermi level it is lowest (0.29) at +0.30 eV.", "The remaining notes are on the crystal's structure and ground state.", "The magnetic order is undecided, since the lowest states are too close to rank with confidence. Only some starts reach its moments, and DFT often gives such a metal moments that the real one lacks, so this one's may not be real."]}, "run_times": {"this_property": ["Our DFT code, r²SCAN single point with density of states (12 atoms, 180 k-points, 1,280-point k-mesh for the density of states, spin-polarised): 4.5 min on 16 vCPUs (Intel Xeon)."]}}